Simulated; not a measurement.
{"series": "H that takes the H off one passivated site (at H105, a dangling bond on As, backed by two Ga and one As) in a stack of Al₂O₃ on As-terminated GaAs(001), by that H", "what_changes": "that H", "about": "These values are gathered from the members' own records, and the series may have further members that aren't given here. A pair of members is compared in the methods that have both. The methods disagree on it if two put it in opposite orders, each by more than any stated margin, and it's otherwise too close to tell if one is within that margin. Signs are counted likewise. A percentage is null where the mean size is within the margin. Agreement between methods doesn't show that they're right.", "quantities": [{"quantity": "the barrier from the start, in eV", "methods_and_checks": ["Plane-wave PAW DFT, with waves that fade out about a cutoff of 510 eV and end at 561, the one k-point (¼, ¼, ¼) and 0.01 eV of Gaussian smearing. A learned potential proposed each route, and r²SCAN and HSE06 each relaxed its ends and its elastic band, unless a member's note says otherwise. The other hybrids are single points on HSE06's path, and the other functionals on r²SCAN's. Each member has its own lowest route, so the partner atoms can differ, as well as what the series changes. A route has a start and an end. Each is this route's own local minimum, with the reactants or the products side by side, and their lowest form can lie well under it. A site alone was relaxed once from the clean stack's structure, with no search for lower forms. Against 10 measured activation energies of H₂'s reaction with dangling bonds and of the H's loss, with zero-point terms, HSE06 was 0.35 eV off on average (16% of their size). That missed our marks, but beat predicting no change between like cases. The others' mean misses were: HISS 0.36 eV (17%), r²SCAN 0.39 eV (18%). At the Si and Ge of a channel, its barriers counted from H₂ in the gas were on average 0.33 eV too low (21%), and its energies to free an H atom 0.48 eV too high (18%). Some of the measured barriers count from H₂ dissolved in the oxide, which could move that first error by 0.1 eV (6%) either way. Those are all in Si, SiGe, SiC or SiO₂, and no other material's, passivant's or step's energy was checked. For Al₂O₃ on As-terminated GaAs(001), the HSE06 barrier for holes from GaAs into amorphous Al₂O₃, as a mean over its interfaces, is 1.01 eV (36%) over the median of 3 laboratories' measurements, which span 0.7 eV. For Al₂O₃ on As-terminated GaAs(001), the HSE06 barrier for electrons from the valence edge of GaAs into amorphous Al₂O₃, as a mean over its interfaces, is 1.87 eV (54%) under the median of 2 laboratories' measurements. On Al₂O₃ on As-terminated GaAs(001): Its faces' As was allowed to bond to the film's metal but not to O, which sets a large dipole. Eight As atoms there are threefold. In HSE06 the film's bands, and probably its defects' levels with them, lie 1.0 eV lower against the channel than on a cation-terminated (001) face, and the barrier for electrons is 0.4 eV in place of 1.4. Measured barriers are nearer the latter."], "members": [{"member": "H in a bond of the channel, with the charge +1", "note": "The step is As–H + H in a bond of the channel → bare As + H₂, in a cell of charge +1. In HSE06 and r²SCAN H244 starts on As98 alone, and not midway in a bond. In HSE06 the program warned that an end may lie above its minimum, which would make the barrier from it too low."}, {"member": "H in a bond of the channel, with the charge −1", "note": "The step is As–H + H in a bond of the channel → bare As + H₂, in a cell of charge −1. In HSE06 and r²SCAN H244 starts on As98 alone, and not midway in a bond. In HSE06 the path passes a well of at least 0.27 eV, so it is more than one step, and only one of its tops was climbed. The two paths differ in whether O215–Al223 changes, so some of the functionals' spread may come from that.", "HSE06": 1.36, "HISS": 1.5, "r²SCAN": 1.35}]}, {"quantity": "the reverse barrier, in eV", "methods_and_checks": ["Plane-wave PAW DFT, with waves that fade out about a cutoff of 510 eV and end at 561, the one k-point (¼, ¼, ¼) and 0.01 eV of Gaussian smearing. A learned potential proposed each route, and r²SCAN and HSE06 each relaxed its ends and its elastic band, unless a member's note says otherwise. The other hybrids are single points on HSE06's path, and the other functionals on r²SCAN's. Each member has its own lowest route, so the partner atoms can differ, as well as what the series changes. A route has a start and an end. Each is this route's own local minimum, with the reactants or the products side by side, and their lowest form can lie well under it. A site alone was relaxed once from the clean stack's structure, with no search for lower forms. Against 10 measured activation energies of H₂'s reaction with dangling bonds and of the H's loss, with zero-point terms, HSE06 was 0.35 eV off on average (16% of their size). That missed our marks, but beat predicting no change between like cases. The others' mean misses were: HISS 0.36 eV (17%), r²SCAN 0.39 eV (18%). At the Si and Ge of a channel, its barriers counted from H₂ in the gas were on average 0.33 eV too low (21%), and its energies to free an H atom 0.48 eV too high (18%). Some of the measured barriers count from H₂ dissolved in the oxide, which could move that first error by 0.1 eV (6%) either way. Those are all in Si, SiGe, SiC or SiO₂, and no other material's, passivant's or step's energy was checked. For Al₂O₃ on As-terminated GaAs(001), the HSE06 barrier for holes from GaAs into amorphous Al₂O₃, as a mean over its interfaces, is 1.01 eV (36%) over the median of 3 laboratories' measurements, which span 0.7 eV. For Al₂O₃ on As-terminated GaAs(001), the HSE06 barrier for electrons from the valence edge of GaAs into amorphous Al₂O₃, as a mean over its interfaces, is 1.87 eV (54%) under the median of 2 laboratories' measurements. On Al₂O₃ on As-terminated GaAs(001): Its faces' As was allowed to bond to the film's metal but not to O, which sets a large dipole. Eight As atoms there are threefold. In HSE06 the film's bands, and probably its defects' levels with them, lie 1.0 eV lower against the channel than on a cation-terminated (001) face, and the barrier for electrons is 0.4 eV in place of 1.4. Measured barriers are nearer the latter."], "members": [{"member": "H in a bond of the channel, with the charge +1", "note": "The step is As–H + H in a bond of the channel → bare As + H₂, in a cell of charge +1. In HSE06 and r²SCAN H244 starts on As98 alone, and not midway in a bond. In HSE06 the program warned that an end may lie above its minimum, which would make the barrier from it too low.", "HSE06": 0.66, "HISS": 0.72}, {"member": "H in a bond of the channel, with the charge −1", "note": "The step is As–H + H in a bond of the channel → bare As + H₂, in a cell of charge −1. In HSE06 and r²SCAN H244 starts on As98 alone, and not midway in a bond. In HSE06 the path passes a well of at least 0.27 eV, so it is more than one step, and only one of its tops was climbed. The two paths differ in whether O215–Al223 changes, so some of the functionals' spread may come from that.", "HSE06": 1.27, "HISS": 1.3, "r²SCAN": 1.27}], "agreement": {"margin": 0.05, "all methods": {"on_each_member's_sign": {"agree": 2, "disagree": 0}, "on_each_pair's_order": {"agree": 1, "disagree": 0}}, "HISS against HSE06": {"on_each_member's_sign": {"agree": 2, "disagree": 0}, "on_each_pair's_order": {"agree": 1, "disagree": 0}, "mean_difference": 0.045, "mean_absolute_difference_as_percent_of_the_mean_size": 4.7, "mean_absolute_difference_in_changes_between_members_as_percent_of_their_mean_size": 4.9}}}, {"quantity": "the reaction energy, in eV", "methods_and_checks": ["Plane-wave PAW DFT, with waves that fade out about a cutoff of 510 eV and end at 561, the one k-point (¼, ¼, ¼) and 0.01 eV of Gaussian smearing. A learned potential proposed each route, and r²SCAN and HSE06 each relaxed its ends and its elastic band, unless a member's note says otherwise. The other hybrids are single points on HSE06's path, and the other functionals on r²SCAN's. Each member has its own lowest route, so the partner atoms can differ, as well as what the series changes. A route has a start and an end. Each is this route's own local minimum, with the reactants or the products side by side, and their lowest form can lie well under it. A site alone was relaxed once from the clean stack's structure, with no search for lower forms. Against 10 measured activation energies of H₂'s reaction with dangling bonds and of the H's loss, with zero-point terms, HSE06 was 0.35 eV off on average (16% of their size). That missed our marks, but beat predicting no change between like cases. The others' mean misses were: HISS 0.36 eV (17%), r²SCAN 0.39 eV (18%). At the Si and Ge of a channel, its barriers counted from H₂ in the gas were on average 0.33 eV too low (21%), and its energies to free an H atom 0.48 eV too high (18%). Some of the measured barriers count from H₂ dissolved in the oxide, which could move that first error by 0.1 eV (6%) either way. Those are all in Si, SiGe, SiC or SiO₂, and no other material's, passivant's or step's energy was checked. For Al₂O₃ on As-terminated GaAs(001), the HSE06 barrier for holes from GaAs into amorphous Al₂O₃, as a mean over its interfaces, is 1.01 eV (36%) over the median of 3 laboratories' measurements, which span 0.7 eV. For Al₂O₃ on As-terminated GaAs(001), the HSE06 barrier for electrons from the valence edge of GaAs into amorphous Al₂O₃, as a mean over its interfaces, is 1.87 eV (54%) under the median of 2 laboratories' measurements. On Al₂O₃ on As-terminated GaAs(001): Its faces' As was allowed to bond to the film's metal but not to O, which sets a large dipole. Eight As atoms there are threefold. In HSE06 the film's bands, and probably its defects' levels with them, lie 1.0 eV lower against the channel than on a cation-terminated (001) face, and the barrier for electrons is 0.4 eV in place of 1.4. Measured barriers are nearer the latter."], "members": [{"member": "H in a bond of the channel, with the charge +1", "note": "The step is As–H + H in a bond of the channel → bare As + H₂, in a cell of charge +1. In HSE06 and r²SCAN H244 starts on As98 alone, and not midway in a bond. In HSE06 the program warned that an end may lie above its minimum, which would make the barrier from it too low.", "HSE06": 1.49, "HISS": 1.7}, {"member": "H in a bond of the channel, with the charge −1", "note": "The step is As–H + H in a bond of the channel → bare As + H₂, in a cell of charge −1. In HSE06 and r²SCAN H244 starts on As98 alone, and not midway in a bond. In HSE06 the path passes a well of at least 0.27 eV, so it is more than one step, and only one of its tops was climbed. The two paths differ in whether O215–Al223 changes, so some of the functionals' spread may come from that.", "HSE06": 0.09, "HISS": 0.21, "r²SCAN": 0.08}], "agreement": {"margin": 0.05, "all methods": {"on_each_member's_sign": {"agree": 2, "disagree": 0}, "on_each_pair's_order": {"agree": 1, "disagree": 0}}, "HISS against HSE06": {"on_each_member's_sign": {"agree": 2, "disagree": 0}, "on_each_pair's_order": {"agree": 1, "disagree": 0}, "mean_difference": 0.165, "mean_absolute_difference_as_percent_of_the_mean_size": 20.9, "mean_absolute_difference_in_changes_between_members_as_percent_of_their_mean_size": 6.4}}}]}